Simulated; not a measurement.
{"formula": "Sc4ZrAl2", "space_group": "R-3m", "property": "altermagnetism and spin splitting", "method": {"name": "r²SCAN", "program": "dft", "known_error": "Its classing of a given order agreed with a second analysis for all 137 antiferromagnets in our tests, so it is as sure as the calculated order and structure."}, "caution": "The crystal's structure or ground state is in some doubt; see the notes after the results.", "values": {"is_altermagnet": false, "largest_spin_moment_within_a_sphere_μB": 0.23}, "structure": {"cell": {"a": 4.88, "c": 22.071}, "sites": [["Sc", "6c", 0, 0, 0.1353], ["Sc", "6c", 0, 0, 0.4085], ["Zr", "3a", 0, 0, 0], ["Al", "6c", 0, 0, 0.2709]], "relaxed_in": "r²SCAN", "starting_structure": "a calculated one from the Alexandria database"}, "ground_state": {"method": "r²SCAN", "program": "dft", "energy_above_hull_meV_per_atom": 79, "magnetic_order": "antiferromagnetic", "kind_of_order_is_decided_in_this_method": false}, "notes_on_the_results": {"notes": ["In the calculated order, spins are parallel out to 5.80 Å, and opposed in all of the Sc1–Sc1 pairs at 5.97 Å and in none at 7.58 Å. An element's sites are numbered as they come in the structure. The real crystal's pattern can be another.", "It isn't an altermagnet, since a translation takes one spin's atoms to the other's, which makes the two spins' bands the same at every k-point. None of the orders that were searched is one.", "The remaining notes are on the crystal's structure and ground state.", "The magnetic order is undecided, since the lowest states are too close to rank with confidence. Only some starts reach its moments, and DFT often gives such a metal moments that the real one lacks, so this one's may not be real."]}}